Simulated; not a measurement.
{"formula": "MnSnSe4", "space_group": "C2/m", "property": "band gap", "method": {"name": "HSE06, without phonons or spin–orbit coupling", "program": "dft", "known_error": "In our tests HSE06 left no gap in two magnets that are measured to have one of about 1 eV or more."}, "notes": ["The calculation keeps the crystal's symmetry, so it could miss a gap that needs orbitals or charges to order, or atoms to pair.", "The remaining notes are on the crystal's structure and ground state.", "Without a U, r²SCAN+rVV10 can turn an insulating sulfide or selenide with moments into a metal, as r²SCAN did GaV₄S₈ in our tests, though most such metals had no gap in HSE06 either.", "r²SCAN+rVV10 can give a metal moments that are too large, or that the real one lacks, and can choose the wrong order."], "caution": "The crystal's structure or ground state is in some doubt; see the notes after the results.", "values": {"band_gap_eV": 0.0}, "structure": {"cell": {"a": 13.346, "b": 3.723, "c": 6.44, "beta": 116.86}, "sites": [["Mn", "2a", 0, 0, 0], ["Sn", "2d", 0, 0.5, 0.5], ["Se", "4i", 0.1261, 0, 0.4314], ["Se", "4i", 0.3791, 0, 0.0325]], "relaxed_in": "r²SCAN+rVV10", "starting_structure": "a calculated one from the Alexandria database"}, "ground_state": {"method": "r²SCAN+rVV10", "program": "dft", "energy_above_hull_meV_per_atom": 41, "band_gap_eV": 0.0, "band_gap_with_spin_orbit_eV": 0.0, "magnetic_order": "ferromagnetic", "kind_of_order_is_decided_in_this_method": false}, "notes_on_the_results": {"notes": ["It isn't counted as a half-metal in HSE06: the minority spin has a gap of 0.27 eV, but the Fermi level lies at or beyond its upper edge.", "The remaining notes are on the crystal's structure and ground state.", "The magnetic order is undecided, since the lowest states are too close to rank with confidence."]}, "run_times": {"this_property": ["HSE06 single point with band energies, 2 runs (6 atoms, 135 k-points, bands at 10 k-points, spin-polarised): 56 to 69 s each on 16 vCPUs (AMD EPYC).", "PBEsol+U single point, 6 runs (6 atoms, 16 k-points, spin-polarised): 5 to 8 s each on 4 vCPUs (AMD EPYC), summing to 40 s.", "PBEsol+U search for the lowest filling of the orbitals (6 atoms, 16 k-points, spin-polarised, light settings): 5 s on 4 vCPUs (AMD EPYC).", "Together these used 36 vCPU-minutes."]}}